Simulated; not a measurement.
{"what": "the W 4f XPS line, atom by atom", "series": ["the W 4f line in this stack, by the atom's bonds and depth, with typical atoms of the commonest and the most unlike bondings", "the W 4f line of W in each bonding at an interface, from that of the W electrode there, by the stack"], "stack": "amorphous HfO₂ between W(110) electrodes", "model": "The clean cell has 236 atoms and an area of 114 Å², with sides of 10.4 and 11.0 Å. It repeats the electrode and the oxide with no vacuum, so it's a shorted capacitor with two interfaces, whose outer planes of metal are 19.4 Å apart. The electrode is 5 atomic planes of bcc W(110). It has r²SCAN's lattice. The oxide has its exact formula, with no further oxygen for the electrode. So thin a glass lies partly in layers along the electrodes. In r²SCAN this glass's bands lie about 0.3 eV lower in its middle than near its faces, which a charged defect feels. The learned potential PET-MAD melted the oxide and cooled it over 19 ps to its bulk's density, with springs that kept the electrode whole and the layers from mixing. r²SCAN took one of 2 such stacks, in which less space charge was frozen than in the lowest, moved oxygen between its faces and its middle to let out a frozen charge, tried 56 local disturbances on it (none of the last round lowered it by over 0.06 eV), and relaxed its atoms and period. It is one model, and a real interface has many structures. A barrier comes from a straight line through the oxide's inner potentials, extended towards the metal, though in a glass they can bend. ", "method": "XPS binding energies by ΔSCF in VASP 6.6.1, with plane waves to 420 eV and PAW potentials, in the meta-GGA r²SCAN, the meta-GGA LAK and the GGA PBEsol, each self-consistent. A binding energy is the total energy with one core electron taken from one atom, less the ground state's, with the atoms held. The valence electrons relax about the hole. The hole is spherical and has no spin, and the other core electrons are frozen, so there are no multiplets, spin–orbit splittings, satellites or widths. The structures were relaxed beforehand in our DFT code's r²SCAN. The runs have the one k-point (¼, ¼, 0), 0.2 eV of Gaussian smearing and no spin. The electron goes to the Fermi level, so the cell stays neutral. The hole's periodic images are removed by this study's own model of a Gaussian charge between grounded plates, with the oxide's calculated optical permittivity. The metal's electrons screen the hole, partly on its own atom, whose gain is counted in the bands within about 1 eV of the Fermi level. Holes are made only in the metal and within about 5.5 Å of it, since in so small a cell a further one and its images can pull the oxide's conduction band down to the Fermi level. The PAW files are Hf_sv_GW, O and W_sv_GW. Where mixing didn't settle, a run went on by direct minimisation, and any error from FEXCP is that first try's.", "known_errors": "Against measurements, this study's HSE06 values (r²SCAN's at metals) were off on average by 0.32 eV (28.4%) in 55 shifts of atoms at interfaces or defects (with the right sign in 50 of the 51 of 0.3 eV or more), 0.33 eV (12.1%) in 16 shifts between layers (with the right sign in 16 of the 16 of 0.3 eV or more) and 0.42 eV (42% of a typical shift of 1 eV) in 38 lines counted from another element's or from a metal's Fermi level. Our marks are 25% with nine right signs in ten for each of the first two groups, and 0.5 eV for the third. By those, the first misses. Without GeO₂'s values, whose miss led us to change Ge's PAW file, the first group was 0.29 eV (26.6%) off, and the first misses. 49 more measured values have no calculated one. A measured peak's assignment to a bonding is itself often inferred, and some were measured on another shell, as Ga's and Ge's 3d. Of the shifts in the first two groups, W's 3 were 0.08 eV (22%) off, too small. As a test of the frozen core, HSE06's shifts between gas molecules were set against all-electron ΔSCF in PySCF: W 4f was, in one shift, 0.20 eV (5%) too large. The oxide's binding energies include this model's interface dipole, and are probably too high: against 18 measurements, such stacks' barriers for electrons in our DFT code's HSE06 were 0.8 eV off on average (25%) with oxidised interfaces and 1.3 eV (42%) with stoichiometric ones, mostly too low. In r²SCAN, in two stacks on Ru, a 4 × 4 mesh of k-points lowered the metal's line by 0.12 to 0.13 eV, which can be most of a metal atom's shift, and six of the oxide's by up to 0.06 eV (6% of a shift of 1 eV). In four stacks, twice the area moved eight of the oxide's lines by −0.07 to +0.12 eV. It raised most those whose hole draws part of an electron into the oxide, as happens where the barrier is low. ", "conventions": "A shift is positive where the binding energy is higher, and counts from a layer's mean line in the clean stack: W 4f from that of the electrode. A mean line is that of the layer's regular inner atoms, with their mean initial state and the mean screening of up to three of them. In the oxide they are those 3 to 5.5 Å from the metal, which screens them more than it would a thick film, and so unevenly that this zero is uncertain by a few tenths of an eV. A shift's initial-state part is that of the core's Kohn–Sham level in the ground state, and its final-state part is the rest, which comes from how the hole is screened. Each binding energy is calculated as a difference from the same line in a gas, and put on an absolute scale by the measured W 4f₇/₂ at 37.92 eV in W(CO)₆ (as given in Chen, Lawrence Berkeley Laboratory preprint LBL-11443, 1980). A shift uses no measured value. Bader charges are our DFT code's, in r²SCAN, without the hole. Atoms keep their numbers in the clean stack. A depth counts from the plane that divides two layers, which an interface's own atoms can lie on either side of.", "mean_lines": [{"line": "W 4f", "layer": "electrode", "inner_atoms": 16, "of_which_a_hole_counts_in_the_mean": 1, "shift_eV": "the zero", "W 4f₇/₂ binding energy from the Fermi level, eV": {"r²SCAN": 31.08, "LAK": 31.16, "PBEsol": 31.14}, "standard_deviation_of_their_initial_state_shifts_in_PBEsol_eV": 0.01}], "atoms_with_a_hole": [{"atom": "W44", "place": "4.4 Å into the electrode from the electrode's outer plane at interface 1", "bonds_angstrom": {"W50": 2.705, "W27": 2.723, "W18": 2.736, "W48": 2.738, "W40": 2.743, "W33": 2.747, "W45": 2.749, "W59": 2.775, "W49": 3.141, "W28": 3.153, "W47": 3.161, "W60": 3.181, "W34": 3.186, "W17": 3.204}, "bader_charge": 0.0, "W 4f shift, eV": {"r²SCAN": -0.01, "LAK": -0.02, "PBEsol": -0.01}, "parts_of_PBEsol's_shift_eV": {"initial_state": -0.01, "final_state": 0.0}, "W 4f₇/₂ binding energy from the Fermi level, eV": {"r²SCAN": 31.07, "LAK": 31.14, "PBEsol": 31.12}}, {"atom": "W71", "place": "in the electrode's outer plane at interface 1", "bonds_angstrom": {"O170": 2.292, "W51": 2.598, "W75": 2.647, "W65": 2.677, "Hf134": 2.73, "W54": 2.746, "W70": 2.875, "W80": 2.888, "W68": 3.028, "W49": 3.1, "W58": 3.101, "W67": 3.346}, "bader_charge": -0.08, "W 4f shift, eV": {"r²SCAN": -0.28, "LAK": -0.3, "PBEsol": -0.25}, "parts_of_PBEsol's_shift_eV": {"initial_state": -0.2, "final_state": -0.05}, "W 4f₇/₂ binding energy from the Fermi level, eV": {"r²SCAN": 30.8, "LAK": 30.86, "PBEsol": 30.88}}, {"atom": "W70", "place": "in the electrode's outer plane at interface 1", "bonds_angstrom": {"O135": 2.177, "W69": 2.649, "W74": 2.687, "W67": 2.718, "W53": 2.778, "W58": 2.811, "W71": 2.875, "W54": 3.188, "W57": 3.204, "W75": 3.214, "W66": 3.216, "Hf167": 3.694}, "bader_charge": 0.24, "W 4f shift, eV": {"r²SCAN": 0.14, "LAK": 0.13, "PBEsol": 0.12}, "parts_of_PBEsol's_shift_eV": {"initial_state": 0.22, "final_state": -0.1}, "W 4f₇/₂ binding energy from the Fermi level, eV": {"r²SCAN": 31.22, "LAK": 31.29, "PBEsol": 31.26}}, {"atom": "W78", "place": "in the electrode's outer plane at interface 1", "bonds_angstrom": {"O197": 2.176, "O151": 2.224, "W77": 2.646, "W67": 2.747, "W79": 2.76, "W74": 2.859, "W61": 2.886, "W64": 2.896, "W73": 3.121, "W80": 3.16, "W63": 3.253, "W62": 3.32}, "bader_charge": 0.48, "W 4f shift, eV": {"r²SCAN": 0.38, "LAK": 0.37, "PBEsol": 0.36}, "parts_of_PBEsol's_shift_eV": {"initial_state": 0.5, "final_state": -0.14}, "W 4f₇/₂ binding energy from the Fermi level, eV": {"r²SCAN": 31.47, "LAK": 31.53, "PBEsol": 31.5}}, {"atom": "W7", "place": "in the electrode's outer plane at interface 2", "bonds_angstrom": {"O149": 2.1, "O136": 2.33, "W1": 2.701, "W16": 2.763, "W22": 2.793, "W19": 2.873, "W3": 3.17, "W17": 3.194, "W4": 3.255, "W26": 3.286}, "bader_charge": 0.52, "W 4f shift, eV": {"r²SCAN": 0.42, "LAK": 0.42, "PBEsol": 0.4}, "parts_of_PBEsol's_shift_eV": {"initial_state": 0.58, "final_state": -0.18}, "W 4f₇/₂ binding energy from the Fermi level, eV": {"r²SCAN": 31.51, "LAK": 31.58, "PBEsol": 31.53}}, {"atom": "W6", "place": "in the electrode's outer plane at interface 2", "bonds_angstrom": {"O149": 2.183, "W5": 2.664, "W26": 2.698, "W21": 2.784, "W3": 2.787, "W10": 2.852, "W25": 3.166, "W22": 3.183, "W2": 3.212}, "bader_charge": 0.23, "W 4f shift, eV": {"r²SCAN": 0.2, "LAK": 0.21, "PBEsol": 0.17}, "parts_of_PBEsol's_shift_eV": {"initial_state": 0.36, "final_state": -0.19}, "W 4f₇/₂ binding energy from the Fermi level, eV": {"r²SCAN": 31.29, "LAK": 31.37, "PBEsol": 31.3}}, {"atom": "W16", "place": "in the electrode's outer plane at interface 2", "bonds_angstrom": {"O178": 2.122, "W12": 2.608, "W15": 2.703, "W7": 2.763, "W32": 2.783, "W17": 2.813, "W3": 2.827, "W27": 3.145, "W14": 3.162, "W22": 3.218, "W1": 3.286}, "bader_charge": 0.25, "W 4f shift, eV": {"r²SCAN": 0.14, "LAK": 0.14, "PBEsol": 0.13}, "parts_of_PBEsol's_shift_eV": {"initial_state": 0.23, "final_state": -0.1}, "W 4f₇/₂ binding energy from the Fermi level, eV": {"r²SCAN": 31.23, "LAK": 31.3, "PBEsol": 31.27}}, {"atom": "W4", "place": "in the electrode's outer plane at interface 2", "bonds_angstrom": {"W24": 2.639, "W19": 2.672, "W11": 2.672, "Hf188": 2.697, "W8": 2.713, "W1": 2.793, "W5": 2.913, "W23": 3.045, "W20": 3.144, "W9": 3.149, "W7": 3.255}, "bader_charge": -0.37, "W 4f shift, eV": {"r²SCAN": -0.58, "LAK": -0.62, "PBEsol": -0.54}, "parts_of_PBEsol's_shift_eV": {"initial_state": -0.47, "final_state": -0.07}, "W 4f₇/₂ binding energy from the Fermi level, eV": {"r²SCAN": 30.5, "LAK": 30.54, "PBEsol": 30.6}}, {"atom": "W12", "place": "in the electrode's outer plane at interface 2", "bonds_angstrom": {"W16": 2.608, "W27": 2.652, "W18": 2.694, "W8": 2.744, "W1": 2.756, "W13": 2.81, "W17": 3.025, "W28": 3.164, "W2": 3.177, "Hf109": 3.181, "W15": 3.241, "Hf142": 3.323}, "bader_charge": -0.26, "W 4f shift, eV": {"r²SCAN": -0.46, "LAK": -0.51, "PBEsol": -0.41}, "parts_of_PBEsol's_shift_eV": {"initial_state": -0.29, "final_state": -0.12}, "W 4f₇/₂ binding energy from the Fermi level, eV": {"r²SCAN": 30.62, "LAK": 30.65, "PBEsol": 30.73}}], "agreement_of_the_functionals_on_those_shifts": {"margin": 0.1, "all methods": {"on_each_atom's_sign": {"agree": 8, "disagree": 0, "too_close_to_tell": 1}, "on_each_pair's_order": {"agree": 32, "disagree": 0, "too_close_to_tell": 4}}, "LAK against r²SCAN": {"on_each_atom's_sign": {"agree": 8, "disagree": 0, "too_close_to_tell": 1}, "on_each_pair's_order": {"agree": 32, "disagree": 0, "too_close_to_tell": 4}, "mean_difference": -0.0144, "mean_absolute_difference_as_percent_of_the_mean_size": 5.7, "mean_absolute_difference_in_changes_between_atoms_as_percent_of_their_mean_size": 5.2}, "PBEsol against r²SCAN": {"on_each_atom's_sign": {"agree": 8, "disagree": 0, "too_close_to_tell": 1}, "on_each_pair's_order": {"agree": 32, "disagree": 0, "too_close_to_tell": 4}, "mean_difference": 0.00222, "mean_absolute_difference_as_percent_of_the_mean_size": 8.4, "mean_absolute_difference_in_changes_between_atoms_as_percent_of_their_mean_size": 8.1}}, "PBEsol's initial-state shifts of all the W atoms, with no hole": [{"layer": "electrode", "bonded_to": "ten W and two Hf", "atoms": 1, "mean_eV": -0.29}, {"layer": "electrode", "bonded_to": "nine W, one Hf and one O", "atoms": 1, "mean_eV": -0.11}, {"layer": "electrode", "bonded_to": "ten W, one Hf and one O", "atoms": 2, "mean_eV": 0.01, "range_eV": [-0.2, 0.22]}, {"layer": "electrode", "bonded_to": "ten W and one Hf", "atoms": 5, "mean_eV": -0.3, "range_eV": [-0.48, 0.0]}, {"layer": "electrode", "bonded_to": "eight W and two O", "atoms": 2, "mean_eV": 0.49, "range_eV": [0.41, 0.58]}, {"layer": "electrode", "bonded_to": "ten W and two O", "atoms": 1, "mean_eV": 0.5}, {"layer": "electrode", "bonded_to": "eight W and one O", "atoms": 4, "mean_eV": 0.18, "range_eV": [0.04, 0.36]}, {"layer": "electrode", "bonded_to": "nine W and one O", "atoms": 1, "mean_eV": -0.05}, {"layer": "electrode", "bonded_to": "ten W and one O", "atoms": 15, "mean_eV": 0.1, "range_eV": [-0.18, 0.53]}, {"layer": "electrode", "bonded_to": "14 W", "atoms": 48, "mean_eV": 0.0, "range_eV": [-0.07, 0.1]}], "median minutes for one hole on 32 CPUs, with each functional starting from the last one's orbitals": {"PBEsol": 15.3, "r²SCAN": 15.7, "LAK": 10.2}, "run_times": ["single points of the ground state in VASP, in PBEsol, then r²SCAN, then LAK (236 atoms): 2,436 s on 32 vCPUs (AMD EPYC).", "single points with a core hole in VASP, in PBEsol, then r²SCAN, then LAK, 9 runs (236 atoms): 1,915 to 4,241 s each on 32 vCPUs (AMD EPYC, Intel Xeon)."]}